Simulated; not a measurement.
{"formula": "La3Al", "space_group": "Pm-3m", "property": "electric field gradients and quadrupole couplings", "method": {"name": "r²SCAN", "program": "dft", "known_error": "In our tests on 74 crystals, 83 quadrupole couplings of various elements lay typically 10% from the measured ones, and within 25% four times in five, though small ones can be far off."}, "notes": ["The gradients are for atoms at rest. Vzz is the tensor's principal value of largest size. A coupling is the size of eQVzz/h, for the isotope's tabulated quadrupole moment Q (Stone, IAEA, INDC(NDS)-0833, 2021).", "The remaining notes are on the crystal's structure and ground state.", "A real form can lie above another if it is made at high pressure or temperature. DFT can also misrank two forms, as r²SCAN puts rutile above anatase, and hcp Co above bcc."], "caution": "The crystal's structure or ground state is in some doubt; see the notes after the results.", "values": {"sites": {"La": {"Vzz_1e21_V_per_m2": 16.5, "asymmetry": 0.0, "Vzz_axis": "along ⟨100⟩", "isotope": "139La", "quadrupole_coupling_size_MHz": 82.2, "highest_NQR_line_MHz": 17.6}, "Al": {"Vzz_1e21_V_per_m2": 0.0}}}, "structure": {"cell": {"a": 4.985}, "sites": [["La", "3c", 0, 0.5, 0.5], ["Al", "1a", 0, 0, 0]], "relaxed_in": "r²SCAN", "starting_structure": "a calculated one from the Materials Project"}, "ground_state": {"method": "r²SCAN", "program": "dft", "energy_above_hull_meV_per_atom": 39, "magnetic_order": "none"}, "notes_on_the_results": {"notes": ["Among the atoms of La, Vzz lies along 3 different directions.", "The remaining notes are on the crystal's structure and ground state.", "The crystal lies 39 meV per atom above another structure of this formula, one from the Materials Project in space group P6_3/mmc."]}, "run_times": {"this_property": ["r²SCAN single point with electric field gradients, 2 runs (4 atoms): 10 s (3,456 k-points) and 16 s (8,788 k-points) on 4 vCPUs (AMD EPYC)."]}}